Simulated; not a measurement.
{"property": "formation energy and charge levels of a defect in a 2D semiconductor or insulator", "host": "monolayer WSi₂N₄ (MoSi₂N₄ type (α₁))", "formula": "WSi2N4", "defect": "W on an outer site of N", "symbol": "W_N", "series": ["Atoms on an outer site of N, in monolayer WSi₂N₄, with what is put in changing", "Monolayers with W on the site of an anion, with the host changing"], "method": "Plane-wave PAW DFT in our DFT code, on a free-standing monolayer that repeats only in its plane, with no symmetry and no vibrations. r²SCAN+rVV10 made 91 rough relaxations in a cell of 112 sites at one k-point, from different sites, remade bonds, random moves and net spins, and from the lowest neutral shapes among 120 relaxations in the learned potential PET-MAD and in another. r²SCAN+rVV10 relaxed the lowest few at each charge in the main cell of 252 sites at Γ, and HSE06, which has no dispersion here, relaxed the lowest few of those, and each charge's shape at the next. r²SCAN+rVV10 also tried HSE06's lowest. rev-vdW-DF2 relaxed only r²SCAN+rVV10's lowest, or failing that HSE06's. Each of these three functionals has its own lattice, which is held. Forces were brought under 0.025 eV/Å. The charges from −2 to +2 were tried. The screened hybrid is a single point on HSE06's structure. It is r²SCAN with a share of exact exchange that follows the sheet's calculated screening, from 11% at short range to 100% at long range. Spin–orbit coupling is only in the values that name it, which are single points with any moment along the normal. Each listed charge's lowest state in the main cell was tested by our DFT code's search for lower electronic states. A charged cell is corrected to a lone defect by our own form of the dielectric-slab correction (after Komsa and others, Phys. Rev. X 4, 031044), with r²SCAN+rVV10's static polarisabilities and the far atoms' potentials.", "lab_check_and_known_error": "This kind missed its lab check for levels, sites and ionisation energies, and passed it for the type of doping. The levels were measured by tunnelling in Mo and W dichalcogenides on substrates, while these sheets are free, and are themselves uncertain by 0.1 to 0.35 eV. With spin–orbit shifts added, HSE06's one-electron levels missed 21 measured depths by 0.30 eV on average (14% of the gap, against a mark of 10%), mostly by being shallower, and ordered 87% of clearly different pairs rightly. Its charge transition levels missed 12 by 0.29 eV (15%), the screened hybrid's by 0.27 (14%), and both ordered only 55% rightly. HSE06 had the measured type of doping in 24 of 26 cases, and the site, shape or spin in 10 of 14, some of them measured on thicker crystals, and two hosts' ionisation energies missed by 3% on average. Before doubtful measurements were set aside those were 25 of 29, 10 of 15 and, for three hosts, 6%. No formation energy was checked against a measurement. In r²SCAN+rVV10, and mostly in Mo and W dichalcogenides, a cell about twice as large moved formation energies and levels by 0.02 eV on average (under 1% of the mean energy or gap), though a shallow carrier's can move by 0.2. In that functional VASP repeated 49 formation energies to 0.02 eV on average (0.7% of their mean size), and 99 levels to under 0.01 eV (0.3% of the gap). In 59 cases from across this kind, a search with three times the starts found an HSE06 state that was over 0.1 eV lower (4% of a typical gap) at 10 of 195 charges, by up to 0.85 eV, though at none in a Mo or W dichalcogenide.", "definitions": "A defect counts as named while its guests stay near their sites and no other atom leaves its own by most of a bond. Other defects of the same atoms, such as swaps, weren't searched in full. Charge transition levels are thermodynamic, between the lowest shapes and spins found at each charge, and include the weakly screened energy of charging a sheet in vacuum. Of the band gaps, only the screened hybrid's and G₀W₀'s have that energy too, so a level just beyond another method's edge (a negative depth) can be inside a free sheet's gap. The screened hybrid's depths can be a few tenths of an eV too large, as its gap is mostly wider than G₀W₀'s and lacks spin–orbit coupling. A substrate or a dielectric would narrow the gap, and make donors and acceptors shallower. A carrier spreads over the cell if its mean weight on the outer half of the atoms is over 60% of that on all. A charge that is only such a carrier isn't counted, and a method that doesn't hold a charge has no value for its levels. A defect that is positive at mid-gap acts as a donor, and one that is negative as an acceptor, while a neutral one may still be a deep trap. There two charges are given where a level lies within 0.1 eV, and a neutral defect's spread carrier counts as given up. The screening length is 2π times the in-plane polarisability. One-electron levels are Kohn–Sham eigenvalues above that method's valence band, aligned by the far atoms with no charge correction. They're among the ten bands on either side of the last filled one, less those that spread over the cell. Without spin or spin–orbit coupling each holds two electrons. HSE06's solid reservoirs have r²SCAN+rVV10's cells, which are scaled to its own minimum unless they hold layers, chains or molecules. In a limit that is rich in one of the host's elements, the monolayer sets the other's, and no further compound is considered. A method in which the monolayer is unstable against its elements has no such limits. Heights count from the bent sheet, and nearest atoms are in Å from the defect's middle, with z along the normal. Moments are Hirshfeld's. A small v is a vacancy.", "notes": ["At the charge +2, r²SCAN+rVV10 didn't hold a further hole at the defect.", "In r²SCAN+rVV10 the level to the charge +1 lies well inside the valence band, and isn't listed.", "In HSE06 the level to the charge -2 lies well inside the conduction band, and isn't listed."], "host_values": {"lattice_constants_Å": {"HSE06": [2.889], "r²SCAN+rVV10": [2.892], "rev-vdW-DF2": [2.907]}, "bonds_in_HSE06_Å": {"Si–N": [1.73, 1.74], "W–N": [2.08]}, "band_gap_eV": {"HSE06": 2.64, "screened hybrid": 3.26, "r²SCAN+rVV10": 2.24, "rev-vdW-DF2": 2.08, "r²SCAN+rVV10 with spin–orbit coupling": 2.23, "G₀W₀ from r²SCAN, on HSE06's structure": 3.07}, "valence_band_from_the_vacuum_eV": {"HSE06": -5.48, "screened hybrid": -5.79, "r²SCAN+rVV10": -5.22, "rev-vdW-DF2": -5.35, "r²SCAN+rVV10 with spin–orbit coupling": -5.22}, "static_screening_length_in_r²SCAN+rVV10_Å": 46.8, "formation_energy_eV_per_formula_unit": {"HSE06": -7.08, "r²SCAN+rVV10": -7.95, "rev-vdW-DF2": -7.24}}, "formation_energy_when_neutral_eV": {"from bcc W and N₂ gas": {"HSE06": 8.71, "r²SCAN+rVV10": 9.11, "rev-vdW-DF2": 8.74}}, "charge_with_the_Fermi_level_at_mid_gap": {"HSE06": "0", "screened hybrid": "0", "r²SCAN+rVV10": "0", "rev-vdW-DF2": "0 or -1"}, "charges_stable_within_the_gap": {"HSE06": [0, -1], "screened hybrid": [0, -1]}, "charge_transition_levels": [{"transition": "(0/-1)", "from_the_vacuum_eV": {"HSE06": -3.77, "screened hybrid": -3.72, "r²SCAN+rVV10": -3.77, "rev-vdW-DF2": -4.24, "r²SCAN+rVV10 with spin–orbit coupling": -3.78}, "above_the_valence_band_eV": {"HSE06": 1.71, "screened hybrid": 2.07, "r²SCAN+rVV10": 1.45, "rev-vdW-DF2": 1.11, "r²SCAN+rVV10 with spin–orbit coupling": 1.44}, "below_the_conduction_band_eV": {"HSE06": 0.92, "screened hybrid": 1.19, "r²SCAN+rVV10": 0.79, "rev-vdW-DF2": 0.97, "r²SCAN+rVV10 with spin–orbit coupling": 0.79}}], "agreement_of_the_methods": "HSE06, r²SCAN+rVV10 and rev-vdW-DF2 agree on the sign of the formation energy from the elements, and span 0.40 eV, or 4% of the largest. HSE06, screened hybrid, r²SCAN+rVV10 and rev-vdW-DF2 agree on its charge at mid-gap, though a level lies close to there. From the vacuum, the 4 functionals' (0/-1) levels span 0.52 eV, or 20% of HSE06's gap.", "states": [{"charge": 0, "method": "HSE06", "net_spin_μB": 3, "structure": "One W lies 1.22 Å outwards from a site of N, with 3 Si at 2.39 Å.", "largest_moments_μB": ["W 2.46", "Si 0.08", "Si 0.08", "Si 0.08"], "Bader_charges_e": ["W -0.21"], "one_electron_levels_in_the_gap_eV": {"HSE06": ["1.67: up, empty, 80% on W, 10% on N, 10% on Si", "1.57: down, empty, 62% on W, 21% on N, 17% on Si", "2.22 (×2): down, empty, 58% on W, 25% on Si, 17% on N", "2.49: down, empty, 80% on W, 12% on Si, 9% on N"], "r²SCAN+rVV10 with spin–orbit coupling": ["1.17: empty", "1.23: empty", "1.35: empty", "1.71: empty", "1.80: empty"]}, "nearest_atoms": ["W 0.00 0.00 4.71", "Si 1.47 0.85 3.04", "Si -1.47 0.85 3.04", "Si 0.00 -1.70 3.03", "N -1.43 0.83 1.29", "N 1.43 0.83 1.29", "N 0.00 -1.66 1.29", "N -1.48 -2.55 3.48", "N -1.47 2.56 3.48", "N 2.96 -0.01 3.48", "N 1.47 2.56 3.48", "N 1.48 -2.56 3.48", "N -2.96 0.00 3.48"]}, {"charge": -1, "method": "HSE06", "net_spin_μB": 2, "structure": "One W lies 1.30 Å outwards from a site of N, with 3 Si at 2.37 Å.", "largest_moments_μB": ["W 1.69", "Si 0.06", "Si 0.06", "Si 0.06"], "Bader_charges_e": ["W -0.43"], "one_electron_levels_in_the_gap_eV": {"HSE06": ["2.49: up, empty, 80% on W, 10% on N, 9% on Si", "0.98: down, filled, 66% on W, 19% on N, 15% on Si", "2.62 (×2): down, empty, 52% on W, 29% on Si, 19% on N"], "r²SCAN+rVV10 with spin–orbit coupling": ["0.03: filled", "0.88: filled", "1.78: empty", "2.10 (×2): empty", "2.19: empty"]}, "charge_correction_eV": 1.12, "nearest_atoms": ["W 0.00 0.00 4.81", "Si -1.43 0.83 3.10", "Si 1.43 0.83 3.10", "Si 0.00 -1.65 3.10", "N -1.44 0.83 1.31", "N 1.44 0.83 1.31", "N 0.00 -1.66 1.31", "N -1.49 -2.56 3.48", "N -1.47 2.57 3.48", "N 1.49 -2.56 3.48", "N 2.97 -0.01 3.48", "N 1.47 2.57 3.48", "N -2.97 -0.01 3.48"], "next_states_found": [{"higher_by_eV": {"HSE06": 0.19}, "net_spin_μB": 4, "structure": "One W lies 1.33 Å outwards from a site of N, with 3 Si at 2.41 Å."}]}], "lowest_neutral_shapes_of_the_search": [{"method": "r²SCAN+rVV10, roughly, in the small cell", "above_the_lowest_eV": 0.0, "net_spin_μB": 3, "structure": "One W lies 1.22 Å outwards from a site of N, with 3 Si at 2.38 Å."}, {"method": "r²SCAN+rVV10, roughly, in the small cell", "above_the_lowest_eV": 1.78, "net_spin_μB": 1, "structure": "One Si lies 1.60 Å outwards and 0.22 Å sideways from a site of Si, with 2 N at 1.82 and 1.97 Å and 1 W at 2.62 Å. From it, that site's other neighbours are 1 N at 3.39 Å. One Si lies 1.58 Å outwards and 0.22 Å sideways from a site of Si, with 2 N at 1.81 and 1.96 Å and 1 W at 2.60 Å. From it, that site's other neighbours are 1 N at 3.37 Å. One W lies 0.90 Å inwards and 1.04 Å sideways from a site of N, with 5 N at 1.98 (×2), 2.30 (×2) and 2.59 Å, 4 Si at 2.46, 2.57, 2.60 and 2.62 Å and 3 W at 2.72 and 3.55 (×2) Å."}], "run_times": ["r²SCAN+rVV10 single point in our DFT code (112 atoms): 21 s on 4 vCPUs (AMD EPYC).", "r²SCAN+rVV10 rough relaxations of the search, up to eight in turn, in our DFT code, 19 runs (112 atoms): 73 to 7,217 s each on 4 vCPUs (AMD EPYC, Intel Xeon).", "relaxations with a learned potential, and not DFT (112 atoms): 10 s on one shared H100.", "relaxations with the learned potential PET-MAD, and not DFT (112 atoms): 365 s on 16 vCPUs (AMD EPYC).", "r²SCAN+rVV10 single point in our DFT code, 4 runs (252 atoms): 49 to 141 s each on 16 vCPUs (AMD EPYC).", "r²SCAN+rVV10 relaxation in our DFT code, 10 runs (252 atoms): 112 to 4,024 s each on 16 vCPUs (AMD EPYC, AMD EPYC 9755, Intel Xeon).", "HSE06 single point in our DFT code (252 atoms): 15 s on one H200.", "HSE06 relaxation in our DFT code, 3 runs (252 atoms): 18 to 23 s each on one H200.", "r²SCAN+rVV10 relaxation in our DFT code, in which at least one calculation stopped for want of memory (252 atoms): 1,398 s on 16 vCPUs (AMD EPYC).", "r²SCAN+rVV10 relaxation in our DFT code (252 atoms): 1,626 s on 60 vCPUs (Intel Xeon).", "HSE06 relaxation in our DFT code, 2 runs (252 atoms): 156 to 160 s each on one H100.", "HSE06 search for a lower electronic state in our DFT code, 3 runs (252 atoms): 66 to 93 s each on one H100.", "r²SCAN+rVV10 search for a lower electronic state in our DFT code, 3 runs (252 atoms): 291 to 4,991 s each on 16 vCPUs (AMD EPYC, Intel Xeon).", "screened hybrid single point in our DFT code (252 atoms): 31 s on one H200.", "screened hybrid single point with a search for a lower electronic state in our DFT code, 3 runs (252 atoms): 136 to 313 s each on one H100.", "rev-vdW-DF2 single point in our DFT code (252 atoms): 57 s on 16 vCPUs (AMD EPYC).", "rev-vdW-DF2 relaxation with a search for a lower electronic state in our DFT code, 3 runs (252 atoms): 338 to 4,045 s each on 16 vCPUs (Intel Xeon).", "r²SCAN+rVV10 spin–orbit single point in our DFT code (252 atoms): 18 s on one H200.", "r²SCAN+rVV10 spin–orbit single point with a search for a lower electronic state in our DFT code, 3 runs (252 atoms): 60 to 176 s each on one H100.", "r²SCAN+rVV10 single point in our DFT code, in which at least one calculation stopped for want of memory (252 atoms): 634 s on 16 vCPUs (Intel Xeon).", "r²SCAN+rVV10 single point in our DFT code (252 atoms): 50 s on one H100."]}